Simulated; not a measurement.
{"fragment": "CI", "formula": "CI", "face": "Ru(0001)", "about": "Part of a network of reactions for the thermal atomic layer deposition of Ru on itself. The slab was cut from the crystal at rev-vdW-DF2's lattice (a = 2.711, c = 4.276 Å), and is 6.4 Å thick, with its lowest 50% of atoms held. In rev-vdW-DF2's tests of this slab with Cl, CO and an adatom, a finer k-mesh than the energies' moved an energy of adsorption by up to 0.01 eV (0.5%), a wider cell (where the site was the same) by 0.01 eV (0.6%), and more held layers by 0.07 eV (3.3%), where the percentages are of those energies' mean size.", "method": "Plane-wave PAW DFT. rev-vdW-DF2 made the structures and vibrations, from starts that learned potentials proposed, and r²SCAN+rVV10, optB88-vdW and RPBE are single points on those structures. optB88-vdW is close kin to rev-vdW-DF2, so their agreement shows little, and RPBE has no dispersion, so it binds large fragments too weakly. A star marks what is adsorbed. Each fragment is alone in its cell on a clean face, where a film that grows is crowded and rough. Energies are electronic, with no zero-point energy unless they say so. The slab is Ru64, with its lowest 32 atoms held, in a cell of 1.02 nm² by 22.5 Å, with a dipole correction. Its k-mesh is 2×2 shifted for structures and 3×3 shifted for energies, which are extrapolated from a Gaussian smearing of 0.2 eV. Each energy had a search for lower electronic states. rev-vdW-DF2's also tested for a magnet, and the other methods have spin only where it found one. Free molecules and solids were relaxed in rev-vdW-DF2 too, in cells and meshes of their own, and each method has one cutoff for them and the slab. Atoms count as bonded within 1.22 times the sum of their covalent radii plus 0.1 Å, and hollows of different stacking aren't told apart. Wavenumbers are with the slab held still, so by the reduced mass the stretch of a bond to one of its atoms is too low, by up to about half where that atom is much the lighter.", "search": "The learned potential PET-MAD relaxed 40 starts, which were made by docking it at random sites. It then tried 16 changes to the lowest. Another learned potential relaxed 48 more starts. DFT relaxed 2 of the proposed structures.", "known_errors": ["Against 9 binding energies of H, O and small molecules on Ru, Rh and Ir, derived from measurements, the mean absolute error was 0.33 eV (29% of the mean size) in rev-vdW-DF2, 0.49 (43%) in r²SCAN+rVV10, 0.33 (29%) in optB88-vdW and 0.29 (25%) in RPBE. In rev-vdW-DF2, all of them were too strong. RPBE's error is mostly that of NH₃ and two alkanes, which it binds too weakly or not at all. In rev-vdW-DF2, 7 differences between them of over 0.2 eV (0.61 on average) were 25% off, and 100% had the right sign. So rev-vdW-DF2 missed our pass mark (0.2 eV and 25%, with differences under 50% off and 85% right in sign). Trends between faces are barely tested. No measured case had a halogen, a precursor or a large ligand, or was on Mo or a compound.", "A random 75 early fragments were searched again, about three times as hard and from another seed. In rev-vdW-DF2 that found a state over 0.1 eV lower (3% of a mean formation energy) in 6 of them, by at most 0.8 eV. The larger ones among them had had about 50 to 65 starts on PET-MAD, where later ones have 112."], "first_starts_that_became_something_else_on_PET-MAD": {"C* + I*": 34}, "formation_energy_eV": {"reaction": "CH4(g) + HI(g) → CI* + 2.5 H2(g)", "rev-vdW-DF2": 0.44, "r²SCAN+rVV10": 0.48, "optB88-vdW": 0.43, "RPBE": 1.18, "range": "0.75 eV, 119% of their mean size (0.05 eV without RPBE)", "signs": "agree"}, "in_rev-vdW-DF2": {"bonded": "C to 3 Ru", "bonds_to_the_slab_Å": {"C1–Ru(s)": [1.99, 2.0, 2.0]}, "own_bonds_Å": {"C1–I2": 2.12}, "bader_charge_e": -0.56, "bader_charges_e": {"C1": -0.7, "I2": 0.14}, "work_function_eV": {"clean": 5.3, "with_it": 5.16}, "d_band_centre_of_the_bonded_atoms_when_clean_eV": -1.46, "largest_move_of_a_slab_atom_Å": 0.13, "wavenumbers_cm-1": "18 21 122 460 466 645", "poses_and_their_eV_above_it_on_the_structures_mesh": [["C to 3 Ru", 0.0], ["C to 3 Ru", 0.38]], "structure_Å": "C1 0.00 0.00 1.18; I2 -0.07 0.05 3.31; Ru(s) -1.44 -0.83 0.08; Ru(s) 1.44 -0.83 0.08; Ru(s) 0.00 1.67 0.08"}, "run_times": ["a search for a fragment's poses with the learned potential PET-MAD (66 atoms): 90 s on 16 vCPUs (AMD EPYC).", "relaxations with a learned potential, and not DFT (66 atoms): 8 s on one shared H100.", "rev-vdW-DF2 relaxation of a slab, 3 runs (64 to 66 atoms): 29 to 70 s each on 16 vCPUs (AMD EPYC).", "rev-vdW-DF2 single point on a slab, with a search for lower electronic states, 3 runs (64 to 66 atoms): 16 to 310 s each on 16 vCPUs (AMD EPYC).", "r²SCAN+rVV10 single point on a slab, with a search for lower electronic states, 2 runs (64 to 66 atoms): 130 to 218 s each on 16 vCPUs (AMD EPYC, Intel Xeon).", "optB88-vdW single point on a slab, with a search for lower electronic states, 2 runs (64 to 66 atoms): 32 to 73 s each on 16 vCPUs (AMD EPYC).", "RPBE single point on a slab, with a search for lower electronic states, 2 runs (64 to 66 atoms): 24 to 55 s each on 16 vCPUs (AMD EPYC, Intel Xeon).", "rev-vdW-DF2 force constants of an adsorbate by finite differences in the DFT code (66 atoms): 214 s on 16 vCPUs (Intel Xeon)."]}